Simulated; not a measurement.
{"step": "Nb(N(CH3)2)* → Nb* + N(CH3)2*", "face": "NbSi₂(10-12)", "about": "Part of a network of reactions for the thermal atomic layer deposition of NbSi2 on itself. The slab was cut from the crystal at rev-vdW-DF2's lattice (a = 4.810, c = 6.607 Å), and is 7.6 Å thick, with its lowest 52% of atoms held and Si outermost. In rev-vdW-DF2 it had the lowest surface energy, by only 1 to 3%, of 24 endings of 6 low-index faces that aren't polar, each in its smallest cell, at chemical potentials midway between those of the film's equilibria with its two neighbouring solids. In rev-vdW-DF2's tests of this slab with Cl, CO and an adatom, a finer k-mesh than the energies' moved an energy of adsorption by up to 0.006 eV (0.5%), a wider cell (where the site was the same) by 0.01 eV (1.0%), and more held layers by 0.03 eV (2.5%), where the percentages are of those energies' mean size.", "method": "Plane-wave PAW DFT in our DFT code. rev-vdW-DF2 made the structures and vibrations, from starts that learned potentials proposed, and r²SCAN+rVV10, optB88-vdW and RPBE are single points on those structures. optB88-vdW is close kin to rev-vdW-DF2, so their agreement shows little, and RPBE has no dispersion, so it binds large fragments too weakly. A star marks what is adsorbed. Each fragment is alone in its cell on a clean face, where a film that grows is crowded and rough. Energies are electronic, with no zero-point energy unless they say so. The slab is Nb27Si60, with its lowest 45 atoms held, in a cell of 1.53 nm² by 25 Å, with a dipole correction. Its k-mesh is 2×2 shifted for structures and 3×3 shifted for energies, which are extrapolated from a Gaussian smearing of 0.2 eV. Each energy had a search for lower electronic states. rev-vdW-DF2's also tested for a magnet, and the other methods have spin only where it found one. Wavenumbers are with the slab held still, so by the reduced mass the stretch of a bond to one of its atoms is too low, by up to about half where that atom is much the lighter. Reactants and products are each at their lowest found, and apart, from runs that aren't among those timed here. Atoms count as bonded within 1.22 times the sum of their covalent radii plus 0.1 Å, and hollows of different stacking aren't told apart.", "search": "The learned potential PET-MAD began 18 scans and 40 guesses with the bonds half made, and refined the lowest, which it also tried at 24 other places. Another learned potential climbed from 32 copies of the lowest tops. DFT tried 3 of the lowest paths, and a lower one may exist. Moves between sites and conformers are taken to be faster than the step. One calculator jumped between all these structures, which is the likely cause of any warning on its trajectory's energy.", "known_errors": ["Against 15 barriers of small molecules on Ru, Rh, Ir and NiAl, derived from measurements (three are those of functionals that match molecular beams, one of them RPBE), the mean absolute error was 0.41 eV (46% of the mean size) in rev-vdW-DF2, 0.50 (55%) in r²SCAN+rVV10, 0.35 (39%) in optB88-vdW and 0.16 (18%) in RPBE. On average rev-vdW-DF2 put the 7 from the gas 0.56 eV (77%) too low, the 5 splittings on the surface 0.29 eV (31%) too low and the 3 recombinations 0.28 eV (22%) too high. In rev-vdW-DF2, 29 differences between them of over 0.2 eV (0.87 on average) were 58% off, and 86% had the right sign. So rev-vdW-DF2 missed our pass mark (0.2 eV and 25%, with differences under 50% off and 85% right in sign). RPBE met it. Trends between faces are barely tested. No measured case had a halogen, a precursor or a large ligand, or was on Mo or a silicide.", "In all 26 whole reactions that were checked against tabulated enthalpies (of metal halides, carbonyls and RuO₄), all four methods put the way from the gaseous precursor to the film too far uphill, by a mean 1.6 to 1.9 eV a molecule (47% to 57% of the mean size). Their spread doesn't show this error, and how it's shared among the steps is unknown.", "A random 162 steps were searched again on PET-MAD alone, about three times as hard and from another seed. In rev-vdW-DF2 its top was over 0.1 eV lower (about 14% of a typical barrier) in 24, and that much higher in 11. Only 10 of the lower ones were converged saddles that lead to the products, and those were at most 0.5 eV lower.", "As a test of the program alone, VASP made r²SCAN+rVV10 single points on the same structures for 1099 steps of smaller fragments without spin. Its barriers differed from our DFT code's by a mean 0.004 eV (0.6% of their mean size), and by at most 0.03."], "outcome": "The top is a saddle that was converged on DFT's forces, with a negative curvature along its mode. DFT relaxations from its two sides gave the structures before and after it. Those could stop at 0.05 eV/Å, so either may be a shelf and no true minimum.", "top_above_the_reactants_eV": {"rev-vdW-DF2": 1.05, "r²SCAN+rVV10": 1.16, "optB88-vdW": 1.05, "RPBE": 1.29, "range": "0.24 eV, 21% of their mean size (0.11 eV without RPBE)"}, "reaction_energy_eV": {"rev-vdW-DF2": 0.18, "r²SCAN+rVV10": -0.04, "optB88-vdW": 0.2, "RPBE": 0.62, "range": "0.66 eV, 254% of their mean size (0.24 eV without RPBE)", "signs": "differ"}, "rates": {"about": "By transition-state theory, at kT/h over the highest in free energy of the top and the two sides, with no tunnelling, diffusion or count of equivalent paths. Where two fragments meet, a constant is per site, and is to be multiplied by both coverages. The adsorbate's atoms vibrate harmonically on a rigid slab, with imaginary modes and those under 50 cm⁻¹ raised to that, which understates the entropy of what is loosely bound.", "°C": [200, 300, 400], "forward": {"rev-vdW-DF2_zero_point_change_to_the_top_eV": 0.01, "rev-vdW-DF2_prefactor_over_the_top_at_300_°C_per_s": "5.3e+11", "log10_rate_constant_per_s": {"rev-vdW-DF2": [0.4, 2.4, 3.8], "r²SCAN+rVV10": [-0.7, 1.5, 3.0], "optB88-vdW": [0.5, 2.4, 3.8], "RPBE": [-2.1, 0.3, 2.0], "range": [2.6, 2.1, 1.8], "range_without_RPBE": [1.2, 0.9, 0.8]}}, "backward": {"rev-vdW-DF2_zero_point_change_to_the_top_eV": -0.04, "rev-vdW-DF2_prefactor_over_the_top_at_300_°C_per_s": "1.9e+13", "log10_rate_constant_per_s": {"rev-vdW-DF2": [4.5, 6.0, 7.2], "r²SCAN+rVV10": [0.9, 3.1, 4.7], "optB88-vdW": [4.6, 6.2, 7.3], "RPBE": [6.5, 7.8, 8.6], "range": [5.6, 4.7, 3.9], "range_without_RPBE": [3.7, 3.1, 2.6]}}}, "in_rev-vdW-DF2": {"apart": {"Nb(N(CH3)2)*": "Nb to 2 Nb and 5 Si", "Nb*": "Nb to 3 Nb and 6 Si", "N(CH3)2*": "N to 1 Nb and 1 Si"}, "along_the_path": {"before": {"eV_against_the_top_on_the_structures_mesh": -0.88, "parting_Nb1–N6_Å": 2.33, "bonded": "Nb to 2 Nb and 5 Si; N to 1 Si"}, "top": {"eV_against_the_top_on_the_structures_mesh": 0.0, "parting_Nb1–N6_Å": 3.98, "bonded": "Nb to 2 Nb and 5 Si; N to 1 Si"}, "after": {"eV_against_the_top_on_the_structures_mesh": -0.16, "parting_Nb1–N6_Å": 4.29, "bonded": "Nb to 2 Nb and 5 Si; N to 2 Si"}}, "at_the_top": {"bonds_to_the_slab_Å": {"Nb1–Si(s)": [2.46, 2.52, 2.62, 2.65, 2.79], "Nb1–Nb(s)": [3.04, 3.11], "N6–Si(s)": [1.82]}, "own_bonds_Å": {"C2–N6": 1.46, "N6–C7": 1.46}, "bader_charge_e": -0.06, "bader_charges_e": {"Nb1": 0.61, "C2": 0.32, "N6": -1.36, "C7": 0.32}, "work_function_eV": {"clean": 4.98, "with_it": 4.23}, "d_band_centre_of_the_bonded_atoms_when_clean_eV": 0.64, "largest_move_of_a_slab_atom_Å": 0.36, "wavenumbers_cm-1": "81i 91 118 123 140 186 191 215 250 271 295 494 906 1026 1063 1107 1131 1215 1382 1401 1414 1427 1430 1449 2880 2885 2941 2948 3001 3005", "structure_Å": "Nb1 0.00 0.00 0.80; C2 0.00 -4.37 2.28; H3 0.31 -3.73 3.13; H4 -0.31 -5.35 2.68; H5 0.87 -4.51 1.62; N6 -1.11 -3.76 1.54; C7 -2.28 -3.56 2.40; H8 -3.08 -3.07 1.84; H9 -2.64 -4.54 2.75; H10 -2.03 -2.95 3.28; Si(s) -0.21 0.02 -1.65; Nb(s) -2.56 -0.89 -0.72; Nb(s) 0.58 2.57 -0.72; Si(s) 1.62 -1.46 -0.65; Si(s) -0.78 -2.61 0.17; Si(s) 2.39 0.86 0.03; Si(s) -1.85 1.56 0.14"}}, "notes_on_the_results": {"doubts": ["Nb* moves an atom of the slab by 0.81 Å, so it doesn't simply lie on the face as that was cut."]}, "run_times": ["a search for a fragment's poses with the learned potential PET-MAD (97 atoms): 598 s on 16 vCPUs (AMD EPYC).", "a search for a step's saddles with the learned potential PET-MAD (97 atoms): 1,890 s on 16 vCPUs (Intel Xeon).", "rev-vdW-DF2 search for a saddle and its ends in our DFT code, with the learned potential PET-MAD choosing the steps, 2 runs (97 atoms): 668 to 1,594 s each on 16 vCPUs (AMD EPYC, Intel Xeon).", "rev-vdW-DF2 relaxation of a slab in our DFT code (87 atoms): 33 s on 16 vCPUs (AMD EPYC).", "rev-vdW-DF2 single point on a slab in our DFT code, with a search for lower electronic states, 3 runs (87 to 97 atoms): 16 to 245 s each on 16 vCPUs (AMD EPYC).", "r²SCAN+rVV10 single point on a slab in our DFT code, with a search for lower electronic states, 2 runs (87 to 97 atoms): 89 to 196 s each on 16 vCPUs (AMD EPYC, Intel Xeon).", "optB88-vdW single point on a slab in our DFT code, with a search for lower electronic states, 2 runs (87 to 97 atoms): 48 to 164 s each on 16 vCPUs (AMD EPYC, Intel Xeon).", "RPBE single point on a slab in our DFT code, with a search for lower electronic states, 2 runs (87 to 97 atoms): 24 to 82 s each on 16 vCPUs (AMD EPYC, Intel Xeon).", "searches for saddles and their ends with a learned potential, and not DFT (97 atoms): 28 s on one shared H100.", "rev-vdW-DF2 force constants of an adsorbate by finite differences in our DFT code, 2 runs (97 atoms): 699 to 911 s each on 16 vCPUs (Intel Xeon)."]}